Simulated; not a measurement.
{"formula": "Ba3AlS4Br", "space_group": "Pnma", "property": "phonon spectrum", "method": {"name": "harmonic phonons by finite displacements in r²SCAN+rVV10", "program": "The DFT code for the forces and phonopy 4.13 for the interpolation, with our own scripts for the force constants and sums", "known_error": "In our tests of r²SCAN on insulators without moments, the highest optical frequency at Γ, without any longitudinal shift, was typically 1.3% from the measured one (91 crystals) and the entropy at 298 K 1.2% (62), with nine in ten within about 6 and 4%, but one soft polar mode was 30% too low."}, "notes": ["The force constants are from frozen waves at 8 distinct wavevectors, on a superlattice that is at least 16 Å across.", "The LO–TO splitting is from Born charges and ε∞ found by perturbation theory with r²SCAN.", "The optical frequencies at Γ are without the shift of the longitudinal modes.", "The sums over the modes are given whether or not the crystal survives to each temperature, and leave out anharmonicity and thermal expansion.", "An instability between the calculated wavevectors could be missed, as could a weak one to a uniform strain.", "The Debye temperature is that of a Debye spectrum with the same mean frequency, and can lie far from the usual one, which rests on the sound waves.", "The dispersion's lines are in the reciprocal axes of the conventional cell, and run from Γ up to the wave that doubles the primitive cell. A point with * is interpolated, which is least sure for the lowest branches, and can make a real mode imaginary. At ζ = 0 the longitudinal modes have their shift for that direction. Only the lowest and the highest modes are listed, and … stands for the rest.", "Wavevectors q are in the reciprocal axes of the conventional cell.", "The remaining notes are on the crystal's structure and ground state.", "The gap in r²SCAN+rVV10 is typically 20 to 30% too narrow, by our tests."], "structure": {"cell": {"a": 12.35, "b": 9.621, "c": 8.473}, "sites": [["Ba", "4c", 0.0261, 0.25, 0.0864], ["Ba", "8d", 0.164, 0.0213, 0.5897], ["Al", "4c", 0.3945, 0.25, 0.8102], ["S", "4c", 0.2167, 0.25, 0.8621], ["S", "4c", 0.4915, 0.25, 0.0338], ["S", "8d", 0.0714, 0.5514, 0.1881], ["Br", "4c", 0.2673, 0.25, 0.33]], "relaxed_in": "r²SCAN+rVV10", "starting_structure": "a measured one from the Crystallography Open Database"}, "values": {"has_imaginary_modes": false, "highest_frequency_cm-1": 517, "optical_frequencies_at_gamma_cm-1": [46, 48, 49, 53, 54, 58, 59, 60, 62, 63, 63, 65, 65, 65, 68, 69, 71, 75, 76, 76, 76, 77, 78, 78, 80, 82, 83, 85, 87, 91, 94, 94, 96, 96, 96, 97, 98, 98, 100, 103, 104, 104, 107, 110, 111, 112, 113, 115, 115, 120, 122, 122, 125, 125, 133, 133, 136, 136, 136, 142, 143, 148, 150, 150, 151, 156, 157, 159, 160, 176, 181, 187, 188, 188, 188, 199, 202, 222, 229, 229, 230, 231, 233, 235, 236, 238, 241, 247, 247, 377, 381, 382, 382, 446, 447, 448, 449, 453, 459, 461, 474, 489, 489, 498, 499], "highest_longitudinal_frequency_at_gamma_cm-1": 517, "frequencies_at_zone_boundary_cm-1": {"q = (1/2, 0, 0)": [29, 29, 30, 30, 51, 51, 53, 53, 54, 54, 63, 63, 64, 64, 64, 64, 67, 67, 71, 71, 73, 73, 74, 74, 77, 77, 83, 83, 85, 85, 86, 86, 93, 93, 94, 94, 96, 96, 96, 96, 103, 103, 104, 104, 105, 105, 107, 107, 110, 110, 115, 115, 122, 122, 122, 122, 135, 135, 136, 136, 140, 140, 141, 141, 152, 152, 154, 154, 159, 159, 167, 167, 182, 182, 185, 185, 194, 194, 197, 197, 226, 226, 230, 230, 233, 233, 235, 235, 243, 243, 246, 246, 379, 379, 382, 382, 448, 448, 450, 450, 460, 460, 474, 474, 489, 489, 498, 498], "q = (0, 1/2, 0)": [37, 37, 40, 40, 52, 52, 56, 56, 62, 62, 62, 62, 64, 64, 66, 66, 68, 68, 70, 70, 73, 73, 74, 74, 80, 80, 82, 82, 84, 84, 86, 86, 91, 91, 92, 92, 95, 95, 97, 97, 102, 102, 104, 104, 109, 109, 110, 110, 114, 114, 118, 118, 119, 119, 124, 124, 126, 126, 127, 127, 140, 140, 141, 141, 145, 145, 153, 153, 160, 160, 168, 168, 184, 184, 189, 189, 196, 196, 197, 197, 227, 227, 229, 229, 235, 235, 238, 238, 240, 240, 243, 243, 380, 380, 381, 381, 446, 446, 452, 452, 453, 453, 458, 458, 502, 502, 511, 511], "q = (0, 0, 1/2)": [42, 42, 44, 44, 49, 49, 53, 53, 57, 57, 61, 61, 63, 63, 67, 67, 69, 69, 69, 69, 72, 72, 72, 72, 76, 76, 77, 77, 85, 85, 86, 86, 95, 95, 96, 96, 96, 96, 100, 100, 104, 104, 105, 105, 105, 105, 110, 110, 111, 111, 114, 114, 116, 116, 118, 118, 132, 132, 138, 138, 140, 140, 143, 143, 150, 150, 150, 150, 161, 161, 163, 163, 180, 180, 184, 184, 195, 195, 198, 198, 226, 226, 235, 235, 235, 235, 236, 236, 239, 239, 243, 243, 380, 380, 383, 383, 446, 446, 450, 450, 454, 454, 478, 478, 488, 488, 500, 500], "q = (1/2, 0, 1/2)": [42, 42, 45, 45, 50, 50, 52, 52, 56, 56, 58, 58, 65, 65, 68, 68, 68, 68, 69, 69, 74, 74, 76, 76, 76, 76, 80, 80, 88, 88, 89, 89, 92, 92, 92, 92, 95, 95, 96, 96, 104, 104, 104, 104, 105, 105, 109, 109, 111, 111, 112, 112, 115, 115, 124, 124, 128, 128, 139, 139, 140, 140, 140, 140, 152, 152, 157, 157, 159, 159, 160, 160, 182, 182, 188, 188, 193, 193, 193, 193, 230, 230, 230, 230, 235, 235, 238, 238, 241, 241, 242, 242, 380, 380, 382, 382, 447, 447, 450, 450, 454, 454, 477, 477, 488, 488, 500, 500], "q = (0, 1/2, 1/2)": [45, 45, 46, 46, 49, 49, 52, 52, 55, 55, 55, 55, 63, 63, 70, 70, 70, 70, 72, 72, 77, 77, 78, 78, 78, 78, 79, 79, 90, 90, 92, 92, 93, 93, 94, 94, 98, 98, 100, 100, 104, 104, 105, 105, 109, 109, 110, 110, 114, 114, 117, 117, 118, 118, 121, 121, 125, 125, 130, 130, 136, 136, 140, 140, 144, 144, 153, 153, 156, 156, 164, 164, 182, 182, 186, 186, 192, 192, 197, 197, 227, 227, 228, 228, 234, 234, 236, 236, 239, 239, 246, 246, 380, 380, 382, 382, 448, 448, 451, 451, 452, 452, 458, 458, 502, 502, 507, 507], "q = (1/2, 1/2, 0)": [45, 45, 45, 45, 50, 50, 50, 50, 60, 60, 60, 60, 64, 64, 64, 64, 72, 72, 72, 72, 75, 75, 75, 75, 81, 81, 81, 81, 86, 86, 86, 86, 93, 93, 93, 93, 96, 96, 96, 96, 103, 103, 103, 103, 106, 106, 106, 106, 113, 113, 113, 113, 122, 122, 122, 122, 127, 127, 127, 127, 140, 140, 140, 140, 150, 150, 150, 150, 166, 166, 166, 166, 188, 188, 188, 188, 195, 195, 195, 195, 227, 227, 227, 227, 236, 236, 236, 236, 242, 242, 242, 242, 380, 380, 380, 380, 452, 452, 452, 452, 454, 454, 454, 454, 506, 506, 506, 506], "q = (1/2, 1/2, 1/2)": [47, 47, 47, 47, 51, 51, 51, 51, 57, 57, 57, 57, 61, 61, 61, 61, 70, 70, 70, 70, 79, 79, 79, 79, 82, 82, 82, 82, 91, 91, 91, 91, 95, 95, 95, 95, 98, 98, 98, 98, 104, 104, 104, 104, 108, 108, 108, 108, 114, 114, 114, 114, 121, 121, 121, 121, 126, 126, 126, 126, 140, 140, 140, 140, 149, 149, 149, 149, 159, 159, 159, 159, 188, 188, 188, 188, 191, 191, 191, 191, 227, 227, 227, 227, 237, 237, 237, 237, 242, 242, 242, 242, 381, 381, 381, 381, 451, 451, 451, 451, 454, 454, 454, 454, 504, 504, 504, 504]}, "dispersion_cm-1": {"(ζ, 0, 0)": {"ζ = 0": [0, 0, 0, 46, 48, 49, 53, 54, 58, 60, 60, 62, 63, 63, 65, 65, 65, 68, "…", 474, 474, 489, 489, 498, 499], "ζ = 1/4*": [15, 16, 27, 42, 43, 49, 52, 52, 58, 61, 62, 63, 63, 65, 66, "…", 474, 474, 489, 489, 498, 498], "ζ = 1/2": [29, 29, 30, 30, 51, 51, 53, 53, 55, 55, 63, 63, 64, 64, 64, 64, 67, 67, 71, 71, 73, 73, 74, 74, 77, 77, 83, 83, 85, 85, "…", 450, 450, 460, 460, 474, 474, 489, 489, 498, 498]}, "(0, ζ, 0)": {"ζ = 0": [0, 0, 0, 46, 48, 49, 53, 54, 58, 59, 60, 62, 63, 63, 65, 65, 65, 68, "…", 474, 489, 498, 499, 517], "ζ = 1/4*": [19, 22, 39, 48, 50, 52, 53, 54, 55, 57, 61, 62, 62, 64, 65, "…", 466, 496, 501, 503, 516], "ζ = 1/2": [37, 37, 40, 40, 52, 52, 56, 56, 61, 61, 62, 62, 63, 63, 66, 66, 68, 68, 70, 70, 73, 73, 74, 74, 80, 80, 82, 82, 84, 84, "…", 452, 452, 453, 453, 458, 458, 502, 502, 511, 511]}, "(0, 0, ζ)": {"ζ = 0": [0, 0, 0, 46, 48, 49, 53, 54, 58, 59, 60, 62, 63, 63, 65, 65, 65, 68, "…", 474, 478, 489, 489, 498, 499], "ζ = 1/4*": [22, 24, 36, 48, 49, 49, 54, 55, 57, 57, 58, 60, 64, 64, 64, "…", 478, 488, 488, 499, 499], "ζ = 1/2": [42, 42, 44, 44, 49, 49, 53, 53, 57, 57, 61, 61, 63, 63, 67, 67, 69, 69, 69, 69, 72, 72, 73, 73, 76, 76, 77, 77, 85, 85, "…", 450, 450, 454, 454, 478, 478, 488, 488, 500, 500]}}, "density_of_states": {"bin_width_cm-1": 40, "percent_of_modes": [2, 23, 25, 15, 10, 8, 3, 0, 0, 4, 0, 7, 4]}, "mean_frequency_cm-1": 171, "mean_frequency_by_element_cm-1": {"Ba": 84, "Al": 356, "S": 209, "Br": 95}, "debye_temperature_of_the_mean_frequency_K": 328, "widest_gap_cm-1": 130, "branch_groups": [{"branches": 80, "range_cm-1": [0, 207], "kinetic_energy_percent": {"Ba": 45, "S": 37, "Br": 15}}, {"branches": 12, "range_cm-1": [222, 247], "kinetic_energy_percent": {"S": 78, "Al": 19}}, {"branches": 4, "range_cm-1": [377, 383], "kinetic_energy_percent": {"S": 98}}, {"branches": 8, "range_cm-1": [446, 478], "kinetic_energy_percent": {"Al": 59, "S": 41}}, {"branches": 4, "range_cm-1": [488, 517], "kinetic_energy_percent": {"Al": 62, "S": 38}}], "zero_point_energy_meV_per_atom": 31.8, "vibrational_free_energy_meV_per_atom": {"50 K": 31, "100 K": 26, "200 K": 3, "298 K": -30, "600 K": -174, "1000 K": -423}, "vibrational_entropy_J_per_K_mol_atoms": {"50 K": 5.5, "100 K": 14.6, "200 K": 27.8, "298 K": 36.7, "600 K": 53.4, "1000 K": 66.0}, "isochoric_heat_capacity_J_per_K_mol_atoms": {"50 K": 9.6, "100 K": 16.5, "200 K": 21.3, "298 K": 23.0, "600 K": 24.4, "1000 K": 24.7}, "isochoric_specific_heat_at_298_K_J_per_g_K": 0.321, "mean_on_site_force_constant_N_per_m": {"Ba": 66, "Al": 236, "S": 108, "Br": 47}, "rms_displacement_along_one_axis_at_298_K_Å": {"Ba": 0.109, "Al": 0.092, "S": 0.117, "Br": 0.119}, "rms_displacement_along_one_axis_at_0_K_Å": {"Ba": 0.041, "Al": 0.05, "S": 0.058, "Br": 0.05}, "rms_displacement_by_axis_at_298_K_Å": {"Ba": {"a": 0.111, "b": 0.099, "c": 0.115}, "Al": {"a": 0.096, "b": 0.087, "c": 0.092}, "S": {"a": 0.119, "b": 0.112, "c": 0.119}, "Br": {"a": 0.108, "b": 0.127, "c": 0.122}}}, "ground_state": {"method": "r²SCAN+rVV10", "program": "dft", "energy_above_hull_meV_per_atom": 0, "magnetic_order": "none"}, "notes_on_the_results": {"notes": ["The zone's boundary is listed only where a wave doubles the cell. The softest mode there has 65% of its kinetic energy on Ba, 20% on S and 12% on Br, and moves the atoms mostly along b."]}, "run_times": {"this_property": ["r²SCAN+rVV10 single point, 137 runs: from 9 s (36 atoms, 16 k-points) to 74 s (72 atoms, 2×2×2 k-mesh) on 16 vCPUs, summing to 76 min.", "r²SCAN DFPT permittivity and Born charges with their ground state (36 atoms, 12 k-points, further k-points of its own for the field's response): 40 s on 16 vCPUs (Intel Xeon).", "phonopy, phonon spectrum and thermal properties from given force constants (36 atoms): 6 s on 4 vCPUs (AMD EPYC).", "phonopy, phonon density of states from given force constants (36 atoms): 2 s on 4 vCPUs (AMD EPYC).", "phonopy, phonon dispersion from given force constants (36 atoms): 2 s on 4 vCPUs (AMD EPYC).", "Together these used 21 vCPU-hours."]}}